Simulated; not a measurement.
{"formula": "Sr2Ge2Se5", "space_group": "P2_1/c", "property": "self-trapping of a carrier as a small polaron", "of": {"carrier": "hole"}, "method": {"name": "r²SCAN+rVV10 supercell at one k-point, searched from several distortions in PBEsol, with the carrier's self-interaction avoided by taking its energy from an orbital of the distorted, neutral cell and its forces from a run with a twentieth of it, and corrected for the cell's size", "program": "VASP 6.6.1, with our DFT code for the permittivities, and pydefect 0.10.1 for the correction", "known_error": "In 34 cases in oxides and halides, of which only three were free holes, it agreed with measurement on whether a carrier traps itself."}, "notes": ["Spin–orbit coupling is left out, which on Se could change the trapping energy by a tenth of an eV or more.", "The remaining notes are on the crystal's structure and ground state.", "The gap in r²SCAN+rVV10 is typically 20 to 30% too narrow, by our tests."], "caution": "Some of these results are doubtful; see the notes after them.", "values": {"trapping_energy_eV": null}, "structure": {"cell": {"a": 8.451, "b": 12.29, "c": 12.094, "beta": 130.58}, "sites": [["Sr", "4e", 0.0142, 0.1625, 0.4685], ["Sr", "4e", 0.4597, 0.6971, 0.5211], ["Ge", "4e", 0.1589, 0.0507, 0.1638], ["Ge", "4e", 0.4861, 0.0195, 0.6879], ["Se", "4e", 0.0656, 0.2056, 0.2214], ["Se", "4e", 0.0996, 0.0887, 0.9406], ["Se", "4e", 0.253, 0.5575, 0.9575], ["Se", "4e", 0.3224, 0.5079, 0.286], ["Se", "4e", 0.4776, 0.7125, 0.7928]], "relaxed_in": "r²SCAN+rVV10", "starting_structure": "a calculated one from the Materials Project"}, "ground_state": {"method": "r²SCAN+rVV10", "program": "our DFT code", "energy_above_hull_meV_per_atom": 0, "magnetic_order": "none"}, "notes_on_the_results": {"notes": ["The supercell has 72 atoms, and its images lie 12.1 Å apart. In that cell, at one mean-value k-point, away from Γ, VASP relaxed six starting distortions with PBEsol, and then with r²SCAN+rVV10 the lowest that stayed localised. In r²SCAN+rVV10, at that k-point, the undistorted cell's highest filled orbital is 92% on Se, counting only what lies within spheres about the atoms. The hole's level is the energy of the highest filled orbital of the distorted, neutral cell.", "The numbers below aren't settled, and the hole may not be trapped at all, since it is spread over many atoms, and bound only by the correction for the cell's size.", "The hole may trap itself, but gains only 0.09 eV over a free one at the valence-band top, which is within this method's error. Its level lies 0.30 eV above that edge, and the distortion costs 0.21 eV of that. In this small cell the hole is on the verge of spreading out, so these numbers are for the lowest-energy structure in which it stayed localised. The true polaron may be a little wider, with a slightly different energy, and its level's depth is less certain than usual.", "22% of its orbital is on one Se, with 47% in all on five more Se, up to 6.8 Å away. The first Se's bond to Ge, of 2.33 Å, hardly changes, and its 3 bonds to Sr, of 3.20 to 3.43 Å, lengthen by between 0.04 and 0.14 Å.", "These energies already include pydefect's correction for the cell's small size, mostly for the ions' polarisation beyond it. It lowers the hole's energy by 0.10 eV and deepens its level by 0.21 eV, but those parts depend on the supercell, and only the totals belong to the crystal. The correction uses a high-frequency permittivity of 6.8 to 7.1 by axis, and a static permittivity of 11.5 to 15.6 by axis.", "Hopping barrier: not settled, since the carrier's equivalent sites lie too far apart for this cell."]}, "run_times": {"this_property": ["Our DFT code, r²SCAN single point (36 atoms, 12 k-points): 48 s on 4 vCPUs (AMD EPYC).", "Our DFT code, r²SCAN single point (36 atoms, 54 k-points): 38 s on 16 vCPUs (AMD EPYC).", "Our DFT code, r²SCAN single point with band energies, 3 runs (36 atoms, 12 k-points): from 33 s (bands at 29 k-points) to 57 s (bands at 54 k-points) on 16 vCPUs (AMD EPYC), summing to 2.0 min.", "Our DFT code, r²SCAN DFPT Γ-point phonons, permittivity and Born charges with their ground state (36 atoms, 24 k-points, further k-points of its own for the field's response): 7.3 min on 16 vCPUs (AMD EPYC).", "pydefect, finite-size charge corrections, 4 runs: 3 to 4 s each on 4 vCPUs (AMD EPYC), summing to 13 s."]}}